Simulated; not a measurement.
{"formula": "Cu12Sb4S13", "space_group": "I-43m", "property": "relaxed structure and ground state", "method": {"name": "optB86b-vdW", "program": "VASP 6.6.1", "in_general": "The crystal is relaxed with density functional theory in VASP, a plane-wave PAW code, using optB86b-vdW, a nonlocal van der Waals functional, with spin. DFT starts from a learned potential's guess (PET-MAD or PET-OMat) where that lies near the starting structure, and from the starting structure too where the guess goes far. A few collinear magnetic orders are tried wherever a moment survives, and the relaxation keeps the starting symmetry unless such an order lowers it. All this is at 0 K, for perfectly ordered crystals, without zero-point energy, spin–orbit coupling or a Hubbard U. VASP gives the energies, forces and stresses, and our own optimiser moves the atoms and the cell, with the stress corrected for the finite cutoff."}, "structure": {"cell": {"a": 10.303}, "sites": [["Cu", "12d", 0.25, 0.5, 0], ["Cu", "12e", 0.222, 0, 0], ["Sb", "8c", 0.2256, 0.2256, 0.2256], ["S", "2a", 0, 0, 0], ["S", "24g", 0.1165, 0.1165, 0.6348]], "relaxed_in": "optB86b-vdW", "starting_structure": "a measured one from the Crystallography Open Database", "before_relaxation": {"space_group": "I-43m", "cell": {"a": 10.329}, "sites": [["Cu", "12d", 0.25, 0.5, 0], ["Cu", "12e", 0.2178, 0, 0], ["Sb", "8c", 0.2313, 0.2313, 0.2313], ["S", "2a", 0, 0, 0], ["S", "24g", 0.116, 0.116, 0.6369]]}}, "values": {"volume_Å3_per_atom": 18.86, "density_g_per_cm3": 5.06, "formation_energy_eV_per_atom": -0.258, "band_gap_eV": 0.0, "magnetic_order": "none"}, "measured": ["Measured at 295 K: a = 10.329 Å (Pfitzner et al., Acta Crystallographica B, 1997; COD 2101864). The relaxed volume is 0.8% smaller. In the measured cell, the relaxed fractional coordinates put every atom within 0.11 Å of its measured place."], "notes_on_the_results": {"notes": ["Relaxed Cu₁₂Sb₄S₁₃: space group I-43m, 29 atoms in the primitive cell, 18.86 Å³ per atom, 5.06 g/cm³", "Neighbours: Cu1 has 4 S at 2.29 Å [CuS₄ tetrahedron]. Cu2 has 3 S (2 at 2.25 and 1 at 2.29 Å) [distorted CuS₃ trigonal plane]. Sb has 3 S at 2.48 Å [SbS₃ trigonal pyramid]. S1 has 6 Cu at 2.29 Å. S2 has 3 Cu (1 at 2.25 and 2 at 2.29 Å) and 1 Sb at 2.48 Å. The shortest Cu–Cu distance is 3.23 Å and Cu–Sb 3.29 Å.", "Formation energy: −0.258 eV per atom, from fcc Cu (space group Fm-3m), rhombohedral Sb (space group R-3m) and orthorhombic S₈ (space group Fddd).", "Magnetism: no moments. No lower state came from starting with parallel spins.", "Band gap (optB86b-vdW): none, so it is a metal. Its Fermi level lies about 0.1 eV below a gap of about 1.0 eV, with 2 holes between them for every 29 atoms. The density of states at the Fermi level, averaged over about 0.1 eV, is 0.86 per eV per atom."]}, "run_times": {"this_calculation": ["VASP, optB86b-vdW single point, 4 runs (29 atoms): from 1.7 min (4×4×4 k-mesh, light settings) to 3.5 min (5×5×5 k-mesh) on 32 vCPUs, summing to 10 min.", "The learned potential PET-OMat, finite-difference Hessian to precondition DFT's relaxation (29 atoms): 7 s on 4 vCPUs (Intel Xeon).", "VASP, optB86b-vdW relaxation (29 atoms, 32 k-points, 3 steps): 6.9 min on 32 vCPUs (Intel Xeon).", "VASP, optB86b-vdW single point with band energies (29 atoms, 5×5×5 k-mesh, bands at 19 k-points): 5.7 min on 32 vCPUs (AMD EPYC).", "Together these used 12 vCPU-hours."]}}